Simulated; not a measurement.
{"material": "Rh(111) on La₂SiO₅(100) (X1 oxyorthosilicate structure)", "family": "metal films on oxides and halides", "design": {"metal": "Rh(111)", "substrate": "La2SiO5(100)"}, "interface": "Rh(111) on La₂SiO₅(100) (X1 oxyorthosilicate structure)", "metal_structure": "fcc", "model": "A clean film on a clean face, at 0 K. It is strained to a common cell with at least six of its atoms to a layer, and never to a smaller one or a multiple of that, even where the two lattices match, so it usually meets the face at many different sites. The work of adhesion is the work to part them, or twice the metal's surface energy if that is less. The contact angle follows from it by the Young–Dupré equation.", "method": "r²SCAN+rVV10 with PAW at 450 eV, in the DFT code. The learned potential PET-MAD searched for the face's reconstruction and the film's placing, and DFT relaxed the lowest that it found, with the ceramic's lower half held and the film's outer layers rigid. There is no dipole correction. Each material's crystal and surface energy, and an insulator's band edges, were calculated once beforehand, and aren't among this design's timed runs.", "check_against_measurements": {"summary": "The work of adhesion was compared with published wetting, mostly read at second hand (Harding 1970, Ogino 1973, Li 1992, Gladkikh 2015, and others). Nearly all is of liquid drops, whose works were divided by 0.78, the median ratio of the liquids' measured tensions to the calculated surface energies. On 46 pairs, changes were 0.73 J/m² off, against 0.84 for predicting none, but changes of substrate alone were no better than predicting none, and Fe, Co and Ni on silica came out about 1 J/m² too low. So the least change is supported only for a change of metal. A single contact angle, fitted to all pairs, does better, at 0.60. Pairs that reacted in the laboratory were left out, though some are allowed here, such as Ti on MgO. The angle was not scored, and the height and the barrier are unchecked. Three pairs that were found later, on Y₂O₃ and BaTiO₃, were missed by 0.4 to 0.6 J/m², and leave those figures nearly as they are. Only 16 of the listed crystals were compared, so the rest are unchecked, as are films of Sb, Bi and compounds.", "properties": {"work of adhesion": {"bar": "missed, with an error in a change of 0.73 J/m² where at most 0.45 was allowed, and 73% of signs right where 80% were needed", "least_change_taken_as_resolved": "0.8 J/m²"}}, "failed": {"a work of adhesion's change between two substrates": "an error in a change of 0.68 J/m², against a bar of 0.45 and 0.60 for predicting no change"}}, "work_of_adhesion_J_per_m2": 1.18, "work_to_part_J_per_m2": 1.18, "work_to_part_before_sides_relax_J_per_m2": 1.59, "work_to_part_by_PET_MAD_J_per_m2": 0.78, "contact_angle_degrees": 124, "metal_surface_energy_J_per_m2": 2.67, "ceramic_surface_energy_mean_of_both_faces_J_per_m2": 1.08, "first_layer_above_highest_ceramic_atom_angstrom": 2.29, "first_layer_to_nearest_ceramic_atom": {"Rh–O": {"least_angstrom": 2.16, "mean_angstrom": 2.87}, "Rh–La": {"least_angstrom": 2.75, "mean_angstrom": 3.35}, "Rh–Si": {"least_angstrom": 3.11, "mean_angstrom": 3.78}}, "in_the_top_angstrom_of_a_cell_of_the_bare_face": "6 O, 2 La and 2 Si", "area_angstrom2": 104.9, "film_principal_strains": [0.0144, -0.0206], "angle_as_laid_between_film_shortest_in_plane_bond_and_face_shortest_repeat_degrees": 19.5, "k_mesh": [4, 2, 1], "electron_barrier_with_HSE06_edges_eV": 3.11, "ceramic_HSE06_gap_on_its_mesh_eV": 6.28, "barrier_range_over_the_middle_atoms_eV": 0.89, "barrier_definition": "The bulk's HSE06 conduction edge, lined up on the electrostatic potential at the slab's middle atoms, less the slab's r²SCAN+rVV10 Fermi level. The range is the span of those atoms' line-ups. That span is between single sites of a thin, relaxed slab, and isn't the mean's error. In 173 test designs the innermost atoms alone moved the mean by at most about 0.25 eV.", "bulk_HSE06_and_r2SCAN_edges_seconds_on_16_CPUs": 377, "crystals": ["La₂SiO₅ is indexed in P21/c, with a = 9.288 Å, b = 7.463 Å, c = 7.031 Å, β = 108.5°, as DFT relaxed it. It started from the Materials Project's entry mp-5152, which PET-MAD relaxed first."], "structure_relaxed_by_PET_MAD": {"cell_angstrom": [[0.0, 7.031, 0.0], [-14.926, 0.0, 0.0], [0.0, 0.0, 26.79]], "elements": ["O", "O", "O", "O", "La", "La", "La", "La", "O", "O", "O", "O", "Si", "Si", "Si", "Si", "O", "O", "O", "O", "O", "O", "O", "O", "O", "O", "O", "O", "La", "La", "La", "La", "La", "La", "La", "La", "O", "O", "O", "O", "O", "O", "O", "O", "O", "O", "O", "O", "Si", "Si", "Si", "Si", "O", "O", "O", "O", "La", "La", "La", "La", "O", "O", "O", "O", "Rh", "Rh", "Rh", "Rh", "Rh", "Rh", "Rh", "Rh", "Rh", "Rh", "Rh", "Rh", "Rh", "Rh", "Rh", "Rh", "Rh", "Rh", "Rh", "Rh", "Rh", "Rh", "Rh", "Rh", "Rh", "Rh", "Rh", "Rh", "Rh", "Rh", "Rh", "Rh", "Rh", "Rh", "Rh", "Rh", "Rh", "Rh", "Rh", "Rh", "Rh", "Rh", "Rh", "Rh", "Rh", "Rh", "Rh", "Rh", "Rh", "Rh", "Rh", "Rh", "Rh", "Rh", "Rh", "Rh", "Rh", "Rh", "Rh", "Rh", "Rh", "Rh", "Rh", "Rh", "Rh", "Rh", "Rh", "Rh"], "positions_angstrom": [[-2.059, 3.376, 5.5], [-9.522, 3.376, 5.5], [-1.668, 6.892, 5.501], [-9.131, 6.892, 5.501], [-4.406, 3.272, 5.561], [-11.868, 3.272, 5.561], [-6.784, 6.788, 5.561], [-14.246, 6.788, 5.561], [-4.18, 5.598, 5.518], [-11.643, 5.598, 5.518], [-7.01, 2.082, 5.517], [-14.473, 2.082, 5.517], [-0.591, 3.194, 6.141], [-8.054, 3.194, 6.141], [-3.137, 6.709, 6.142], [-10.6, 6.709, 6.142], [-4.153, 1.001, 6.192], [-11.616, 1.001, 6.192], [-7.038, 4.517, 6.192], [-14.501, 4.517, 6.192], [-0.87, 2.943, 7.774], [-8.333, 2.943, 7.774], [-2.858, 6.459, 7.774], [-10.321, 6.459, 7.774], [-6.56, 6.822, 7.823], [-14.023, 6.822, 7.823], [-4.633, 3.306, 7.822], [-12.096, 3.306, 7.822], [-4.654, 0.99, 8.697], [-12.117, 0.99, 8.697], [-6.54, 4.506, 8.697], [-14.003, 4.506, 8.697], [-0.924, 0.769, 9.065], [-8.408, 0.765, 8.939], [-2.795, 4.271, 8.979], [-10.243, 4.285, 9.004], [-2.792, 1.965, 9.788], [-10.295, 1.927, 9.784], [-0.903, 5.404, 9.811], [-8.385, 5.49, 9.768], [-4.787, 5.744, 9.952], [-12.174, 5.816, 10.061], [-6.492, 2.234, 9.866], [-13.925, 2.369, 10.061], [-0.176, 0.613, 11.448], [-7.95, 0.807, 11.417], [-3.309, 4.283, 11.456], [-10.646, 4.307, 11.459], [-4.301, 5.611, 11.538], [-11.796, 5.488, 11.649], [-6.866, 2.071, 11.483], [-14.215, 1.993, 11.661], [-0.382, 3.011, 12.371], [-7.86, 3.285, 11.94], [-3.181, 6.755, 11.843], [-10.927, 6.689, 12.365], [-0.827, 5.475, 12.16], [-8.249, 5.57, 12.145], [-3.058, 2.027, 12.189], [-10.264, 2.027, 12.143], [-5.672, 5.585, 12.433], [-13.178, 5.083, 12.412], [-5.47, 1.907, 12.263], [-12.77, 1.931, 12.419], [-1.756, 7.536, 14.808], [-0.902, 12.095, 14.907], [-0.08, 9.64, 14.561], [-4.393, 7.92, 14.838], [-3.474, 12.494, 14.794], [-2.652, 10.032, 14.886], [-7.052, 8.293, 14.791], [-6.067, 5.848, 14.539], [-5.28, 10.39, 14.77], [-9.637, 8.764, 14.867], [-8.777, 6.284, 14.853], [-7.909, 10.785, 14.767], [-12.389, 9.196, 14.573], [-11.35, 6.717, 14.601], [-10.525, 11.25, 14.778], [-14.082, 7.14, 14.792], [-13.14, 11.734, 14.524], [-1.42, 9.044, 16.947], [-0.54, 6.566, 16.983], [0.346, 11.102, 16.927], [-4.098, 9.43, 16.966], [-3.211, 6.966, 16.946], [-2.331, 11.52, 17.004], [-6.715, 9.838, 16.953], [-5.856, 7.332, 16.937], [-4.969, 11.897, 16.904], [-9.36, 10.286, 16.959], [-8.462, 7.785, 16.981], [-7.566, 12.318, 16.903], [-12.016, 10.668, 16.839], [-11.152, 8.196, 16.901], [-10.249, 5.72, 16.956], [-13.749, 8.64, 16.897], [-12.839, 6.14, 16.87], [-1.136, 10.538, 19.103], [-0.258, 8.056, 19.103], [0.62, 5.574, 19.103], [-3.77, 10.951, 19.103], [-2.892, 8.47, 19.103], [-2.014, 5.988, 19.103], [-6.404, 11.365, 19.103], [-5.526, 8.883, 19.103], [-4.648, 6.402, 19.103], [-9.038, 11.778, 19.103], [-8.16, 9.297, 19.103], [-7.282, 6.815, 19.103], [-11.672, 12.192, 19.103], [-10.794, 9.71, 19.103], [-9.916, 7.229, 19.103], [-13.428, 10.124, 19.103], [-12.55, 7.642, 19.103], [-1.721, 7.505, 21.29], [-0.843, 12.054, 21.29], [0.035, 9.573, 21.29], [-4.355, 7.918, 21.29], [-3.477, 12.468, 21.29], [-2.599, 9.986, 21.29], [-6.989, 8.332, 21.29], [-6.111, 5.85, 21.29], [-5.233, 10.4, 21.29], [-9.623, 8.745, 21.29], [-8.745, 6.264, 21.29], [-7.867, 10.813, 21.29], [-12.257, 9.159, 21.29], [-11.379, 6.677, 21.29], [-10.501, 11.227, 21.29], [-14.013, 7.091, 21.29], [-13.135, 11.641, 21.29]]}, "structure_relaxed_by_DFT": {"cell_angstrom": [[0.0, 7.031, 0.0], [-14.926, 0.0, 0.0], [0.0, 0.0, 26.79]], "elements": ["O", "O", "O", "O", "La", "La", "La", "La", "O", "O", "O", "O", "Si", "Si", "Si", "Si", "O", "O", "O", "O", "O", "O", "O", "O", "O", "O", "O", "O", "La", "La", "La", "La", "La", "La", "La", "La", "O", "O", "O", "O", "O", "O", "O", "O", "O", "O", "O", "O", "Si", "Si", "Si", "Si", "O", "O", "O", "O", "La", "La", "La", "La", "O", "O", "O", "O", "Rh", "Rh", "Rh", "Rh", "Rh", "Rh", "Rh", "Rh", "Rh", "Rh", "Rh", "Rh", "Rh", "Rh", "Rh", "Rh", "Rh", "Rh", "Rh", "Rh", "Rh", "Rh", "Rh", "Rh", "Rh", "Rh", "Rh", "Rh", "Rh", "Rh", "Rh", "Rh", "Rh", "Rh", "Rh", "Rh", "Rh", "Rh", "Rh", "Rh", "Rh", "Rh", "Rh", "Rh", "Rh", "Rh", "Rh", "Rh", "Rh", "Rh", "Rh", "Rh", "Rh", "Rh", "Rh", "Rh", "Rh", "Rh", "Rh", "Rh", "Rh", "Rh", "Rh", "Rh", "Rh", "Rh", "Rh", "Rh"], "positions_angstrom": [[-2.059, 3.376, 5.5], [-9.522, 3.376, 5.5], [-1.668, 6.892, 5.501], [-9.131, 6.892, 5.501], [-4.406, 3.272, 5.561], [-11.868, 3.272, 5.561], [-6.784, 6.788, 5.561], [-14.246, 6.788, 5.561], [-4.18, 5.598, 5.518], [-11.643, 5.598, 5.518], [-7.01, 2.082, 5.517], [-14.473, 2.082, 5.517], [-0.591, 3.194, 6.141], [-8.054, 3.194, 6.141], [-3.137, 6.709, 6.142], [-10.6, 6.709, 6.142], [-4.153, 1.001, 6.192], [-11.616, 1.001, 6.192], [-7.038, 4.517, 6.192], [-14.501, 4.517, 6.192], [-0.87, 2.943, 7.774], [-8.333, 2.943, 7.774], [-2.858, 6.459, 7.774], [-10.321, 6.459, 7.774], [-6.56, 6.822, 7.823], [-14.023, 6.822, 7.823], [-4.633, 3.306, 7.822], [-12.096, 3.306, 7.822], [-4.654, 0.99, 8.697], [-12.117, 0.99, 8.697], [-6.54, 4.506, 8.697], [-14.003, 4.506, 8.697], [-0.927, 0.752, 9.022], [-8.399, 0.766, 8.926], [-2.795, 4.265, 8.936], [-10.248, 4.278, 8.968], [-2.793, 1.967, 9.78], [-10.291, 1.937, 9.779], [-0.91, 5.41, 9.796], [-8.386, 5.495, 9.768], [-4.799, 5.759, 9.93], [-12.19, 5.815, 10.052], [-6.462, 2.282, 9.937], [-13.911, 2.366, 10.052], [-0.194, 0.613, 11.428], [-7.951, 0.826, 11.422], [-3.328, 4.28, 11.43], [-10.653, 4.314, 11.454], [-4.324, 5.606, 11.512], [-11.808, 5.49, 11.633], [-6.865, 2.085, 11.538], [-14.221, 1.983, 11.639], [-0.375, 3.001, 12.366], [-7.851, 3.282, 12.072], [-3.223, 6.757, 11.854], [-10.947, 6.692, 12.356], [-0.839, 5.46, 12.121], [-8.285, 5.586, 12.114], [-3.007, 2.029, 12.146], [-10.288, 2.023, 12.121], [-5.689, 5.565, 12.414], [-13.179, 5.093, 12.424], [-5.496, 1.912, 12.389], [-12.792, 1.911, 12.429], [-1.768, 7.536, 14.784], [-0.911, 12.099, 14.841], [-0.079, 9.631, 14.58], [-4.402, 7.91, 14.777], [-3.488, 12.495, 14.768], [-2.656, 10.03, 14.838], [-7.035, 8.3, 14.76], [-6.067, 5.836, 14.547], [-5.279, 10.384, 14.726], [-9.635, 8.759, 14.822], [-8.785, 6.281, 14.814], [-7.901, 10.762, 14.689], [-12.384, 9.19, 14.574], [-11.361, 6.708, 14.598], [-10.528, 11.247, 14.756], [-14.081, 7.137, 14.755], [-13.14, 11.727, 14.543], [-1.428, 9.039, 16.92], [-0.545, 6.562, 16.951], [0.337, 11.102, 16.885], [-4.091, 9.435, 16.935], [-3.213, 6.968, 16.926], [-2.326, 11.523, 16.971], [-6.714, 9.841, 16.921], [-5.854, 7.34, 16.91], [-4.968, 11.901, 16.882], [-9.353, 10.287, 16.923], [-8.458, 7.787, 16.955], [-7.576, 12.321, 16.868], [-12.008, 10.672, 16.825], [-11.138, 8.202, 16.871], [-10.242, 5.72, 16.926], [-13.755, 8.631, 16.872], [-12.845, 6.141, 16.843], [-1.132, 10.542, 19.059], [-0.254, 8.06, 19.059], [0.624, 5.578, 19.059], [-3.766, 10.955, 19.059], [-2.888, 8.474, 19.059], [-2.01, 5.992, 19.059], [-6.4, 11.369, 19.059], [-5.522, 8.887, 19.059], [-4.644, 6.405, 19.059], [-9.034, 11.782, 19.059], [-8.156, 9.301, 19.059], [-7.278, 6.819, 19.059], [-11.668, 12.196, 19.059], [-10.79, 9.714, 19.059], [-9.912, 7.233, 19.059], [-13.424, 10.128, 19.059], [-12.546, 7.646, 19.059], [-1.718, 7.508, 21.246], [-0.84, 12.058, 21.246], [0.038, 9.576, 21.246], [-4.352, 7.922, 21.246], [-3.474, 12.472, 21.246], [-2.596, 9.99, 21.246], [-6.986, 8.336, 21.246], [-6.108, 5.854, 21.246], [-5.23, 10.404, 21.246], [-9.619, 8.749, 21.246], [-8.741, 6.268, 21.246], [-7.864, 10.817, 21.246], [-12.253, 9.163, 21.246], [-11.375, 6.681, 21.246], [-10.497, 11.231, 21.246], [-14.009, 7.095, 21.246], [-13.131, 11.644, 21.246]]}, "notes_on_the_results": {"warnings": ["The ceramic's highest atom, from which the height is taken, is one O that stands 0.24 Å higher than the top of the bare face. It needn't have risen alone."]}, "run_times": ["search of a film's placings with PET-MAD (132 atoms): 129 s on 16 vCPUs (AMD EPYC).", "r²SCAN+rVV10 relaxation of a slab, 5 runs (64 to 132 atoms): 111 to 1,219 s each on 16 vCPUs (AMD EPYC, Intel Xeon).", "r²SCAN+rVV10 levels of a slab (132 atoms): 110 s on 16 vCPUs (AMD EPYC)."]}